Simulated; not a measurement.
{"formula": "C18H12CoN2S2", "space_group": "P2_1/c", "property": "effective masses", "method": {"name": "r²SCAN+rVV10 without spin–orbit coupling or phonons, as the bare bands' conductivity masses, averaged over each edge's carriers at 300 K", "program": "The DFT code and BoltzTraP2 26.3.1"}, "notes": ["A carrier's mass is the harmonic mean over directions.", "The distance to the next band is the least at one k-point, among the states within 0.1 eV of the edge.", "The moments are held in their order, which a real crystal may have lost at 300 K. Another order, even of nearly the same energy, can halve or double a heavy mass.", "Values are capped at 50 mₑ. A heavier mass is only rough, and the interpolation's noise can make it far too light.", "The remaining notes are on the crystal's structure and ground state.", "Without a U, the gap in r²SCAN+rVV10 of a compound with moments on an open d shell can be several times too narrow.", "r²SCAN+rVV10 can choose the wrong magnetic order, or give one to a crystal that really has none."], "caution": "Some of these results are doubtful; see the notes after them.", "values": {"electron_mass_mₑ": "over 50", "electron_masses_by_direction_mₑ": {"along b": "over 50", "at 25° from [10−1]": "over 50", "at 33° from [101]": "over 50"}, "electron_density_of_states_mass_mₑ": 14, "effective_density_of_conduction_states_at_300_K_per_cm3": 1.4e+21, "distance_to_the_next_conduction_band_of_its_spin_eV": 0.0, "hole_mass_mₑ": 2.7, "hole_masses_by_direction_mₑ": {"along a": 0.92, "along b": "over 50", "normal to the ab plane": "over 50"}, "hole_density_of_states_mass_mₑ": 4.8, "effective_density_of_valence_states_at_300_K_per_cm3": 2.6e+20, "distance_to_the_next_valence_band_of_its_spin_eV": 0.0}, "structure": {"cell": {"a": 3.639, "b": 14.725, "c": 12.741, "beta": 92.43}, "sites": [["N", "4e", 0.0698, 0.1159, 0.0917], ["H", "4e", 0.0153, 0.1871, 0.7931], ["H", "4e", 0.1998, 0.6995, 0.514], ["H", "4e", 0.2253, 0.6685, 0.8919], ["H", "4e", 0.3257, 0.2132, 0.4279], ["H", "4e", 0.2945, 0.0505, 0.6629], ["H", "4e", 0.364, 0.5671, 0.0274], ["Co", "2a", 0, 0, 0], ["C", "4e", 0.0343, 0.2418, 0.7365], ["C", "4e", 0.081, 0.6951, 0.4346], ["C", "4e", 0.0975, 0.7313, 0.8654], ["C", "4e", 0.2019, 0.1755, 0.2671], ["C", "4e", 0.2255, 0.1058, 0.1903], ["C", "4e", 0.3487, 0.16, 0.3698], ["C", "4e", 0.4161, 0.0234, 0.2156], ["C", "4e", 0.4437, 0.5115, 0.1825], ["C", "4e", 0.4812, 0.579, 0.1058], ["S", "4e", 0.4816, 0.5559, 0.6162]], "relaxed_in": "r²SCAN+rVV10", "starting_structure": "a measured one from the Crystallography Open Database"}, "ground_state": {"method": "r²SCAN+rVV10", "program": "dft", "energy_above_hull_meV_per_atom": 190, "magnetic_order": "antiferromagnetic"}, "notes_on_the_results": {"notes": ["Electrons: 66 mₑ along b, 72 at 25° from [10−1] and 170 at 33° from [101], with a harmonic mean of 85. Their density-of-states mass, with all bands and valleys, is 14.4 mₑ. At the edge's own wavevector, the next band of its spin lies 0.03 eV higher. Among the states within 0.1 eV of the edge, that vertical distance falls to zero.", "Holes: 0.92 mₑ along a, 59 along b and 85 normal to the ab plane, with a harmonic mean of 2.70. Their density-of-states mass, with all bands and valleys, is 4.79 mₑ. At the edge's own wavevector, the next band of its spin lies 0.03 eV lower. Among the states within 0.1 eV of the edge, that vertical distance falls to zero.", "The gap of these bands, 1.04 eV, is well under HSE06's, 2.05, but HSE06 can overstate the gaps of such compounds, so either may be the nearer.", "The magnetic cell is twice as large as the crystal's primitive cell. That folds the bands, so the next band can be the same one, brought from another wavevector.", "The interpolation failed our checks on a uniform k-mesh of 54 points, so these masses are from one of 108, with any finer points near the band edges.", "The remaining notes are on the crystal's structure and ground state.", "Started from a learned potential's guess instead, DFT relaxes the crystal into another form, with space group P2_1/c and 9.58 Å³ per atom, which is 7 meV per atom lower, and which the energy above the hull doesn't count."], "on_the_method": {"known_error": "We have no test on magnets or on bands as narrow as its electrons', whose masses depend strongly on the functional, and whose real carriers often hop as small polarons."}}, "run_times": {"this_property": ["r²SCAN+rVV10 single point with band energies, 16 runs (140 atoms, 36 k-points, spin-polarised): from 58 s (bands at 1 k-point) to 9.5 min (bands at 160 k-points) on 16 vCPUs (AMD EPYC), summing to 94 min.", "BoltzTraP2, band interpolation and Boltzmann transport, 2 runs (140 atoms, 28 bands): 6 s (166 irreducible k-points) and 6 s (787 irreducible k-points) on 4 vCPUs.", "Together these used 25 vCPU-hours."]}}